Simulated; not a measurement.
{"formula": "Sr2RhGa3", "space_group": "P6_3/mmc", "property": "optical response and colour of a metal", "method": {"name": "r²SCAN", "program": "dft", "known_error": "In our tests on 21 metals, its reflectance near 633 nm missed the measured one by 4 percentage points in the median, but by 19 to 28 in copper, TiN and AuAl₂, and in an earlier test by 38 in VN."}, "notes": ["The spectrum is that of independent particles, without local fields or spin–orbit coupling. The free electrons' damping isn't calculated, but taken as 0.1 eV. The transitions between bands are smeared by 0.1 eV, and their lifetimes, which would smooth peaks and dips, are left out.", "A reflectance is a flat surface's at normal incidence, and the colour is that of its mirror reflection in daylight. They and ε are means over polarisations. The film is free-standing and has that mean ε, and the sunlight is AM1.5G. The sphere is far smaller than the wavelength, and a value for a range is a mean over photon energy.", "The lowest plasmon is taken as the first energy at which ε₁ rises through zero with an ε₂ under 2, or under 5 if that zero is sharp. The strongest peak of energy loss can lie far higher. Over 8 eV ε₁ often grazes zero, so the plasmon can be many eV wide, and another zero could have counted. Its energy hasn't been tested against measurement."], "structure": {"cell": {"a": 5.787, "c": 8.837}, "sites": [["Sr", "4f", "1/3", "2/3", 0.0505], ["Rh", "2a", 0, 0, 0], ["Ga", "6h", 0.8467, 0.6934, 0.25]], "relaxed_in": "r²SCAN", "starting_structure": "a calculated one from the Alexandria database"}, "values": {"unscreened_plasma_energy_of_free_electrons_eV": 3.87, "least_unscreened_plasma_energy_over_polarisations_eV": 3.09, "polarisation_of_plasmon_and_onset": "across c", "lowest_plasmon_eV": 12.58, "interband_onset_eV": null, "reflectance_percent": {"450 nm": 48, "550 nm": 49, "633 nm": 51, "650 nm": 52}, "permittivity_at_633_nm": {"ε1": -0.73, "ε2": 16}, "interband_ε2": {"0.5 eV": 54, "0.75 eV": 36, "1 eV": 28, "1.25 eV": 21, "1.5 eV": 20, "2 eV": 15, "3 eV": 11, "5 eV": 6.3}, "plasmonic_quality_−ε1/ε2_at_633_nm": 0.05, "colour_CIELAB": {"L*": 76, "a*": 0, "b*": 1, "C*": 1}, "sunlight_absorbed_by_an_opaque_piece_percent": 44, "daylight_through_a_10_nm_film_percent": 28, "width_of_hyperbolic_range_eV": 0.0, "absorption_of_a_small_sphere_in_water_um2_per_um3": {"400 to 700 nm": 18, "700 to 1350 nm": 6.6}, "mean_interband_ε2_from_800_to_2500_nm": 29}, "ground_state": {"method": "r²SCAN", "program": "dft", "energy_above_hull_meV_per_atom": 79, "magnetic_order": "none"}, "notes_on_the_results": {"notes": ["The free electrons' plasma energy is 3.87 eV (4.2 across c and 3.1 along c). The plasmon is given for light polarised across c, where the crystal conducts best. That polarisation's ε₁ first rises through zero at 1.18 eV, but with an ε₂ of 15 that is too damped to count as a plasmon. The lowest zero that is sharp, or has little loss, is the plasmon at 12.58 eV.", "For light polarised across c, the ε₂ of the transitions between bands is already over 1 at 0.3 eV, the lowest energy that is looked at, so no onset is given. A clear window, in which it stays under 1 just above the plasmon, is looked for only where the plasmon lies under 5 eV.", "At 633 nm, by axis, ε is 0.38 + 19i across c and −3.0 + 9.2i along c. Depending on the polarisation, it reflects 52% across c and 49% along c, a contrast of 4 points by the unrounded values.", "The absorption of a small sphere of it in water has no strong, clear peak between 0.5 and 5 eV, but rises to 77 μm² per μm³ by 5 eV. The sphere's plasmon needs ε₁ near −3.5 and a small ε₂.", "From 2.21 eV to 3.66 eV, ε₁ is negative for one polarisation and positive for another, and that is the widest of several such stretches. But to count as hyperbolic it has to be larger in size than ε₂ in both, and no such range is 0.05 eV wide. Within that stretch it comes nearest at 2.92 eV, where ε is −4.1 + 12i across c and 4.6 + 9.1i along c."]}, "run_times": {"this_property": ["r²SCAN single point with independent-particle optics (12 atoms, 320 k-points, 181 bands, k·p interpolation between the k-points): 1.8 min on 4 vCPUs (AMD EPYC)."]}}